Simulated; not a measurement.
{"formula": "SrAu2S2", "space_group": "I4_1/amd", "property": "point defect", "of": {"defect": "Cl on S's site"}, "method": {"name": "r²SCAN+rVV10 supercell at one k-point, searched from several starting structures in PBEsol, corrected for its size, and set against HSE06's band edges", "program": "VASP 6.6.1, with our DFT code for the band edges and the permittivity, and pydefect 0.10.1 for the correction"}, "notes": ["Charges from +1 to −1 were calculated, in a supercell of 50 atoms whose images lie 11.6 Å apart. There, at one mean-value k-point, away from Γ, VASP relaxed eleven defect structures with PBEsol, and then, with r²SCAN+rVV10, the best at each charge that the defect held. A relaxation stops, often at its first step in the second functional, once it is predicted to gain under 4 meV more in the first or 8 meV in the second, and that gain is counted. One that runs out of steps may have up to 50 meV left. The size correction (after Kumagai and Oba) uses a static permittivity of 10.6 to 13.2 by axis.", "Cl₂ is taken as no richer than at 1000 K and 1 bar, and all else is at 0 K.", "The remaining notes are on the crystal's structure and ground state.", "The gap in r²SCAN+rVV10 is typically 20 to 30% too narrow, by our tests.", "With spin–orbit coupling a gap in r²SCAN+rVV10 is usually too narrow, so it needn't be nearer the real one than the gap without."], "caution": "Some of these results are doubtful; see the notes after them.", "values": {"host_band_gap_eV": 2.43, "stable_charges": null, "transition_levels": [{"charges": "+1/0", "above_valence_band_eV": null, "below_conduction_band_eV": null}, {"charges": "0/-1", "above_valence_band_eV": null, "below_conduction_band_eV": null}], "formation_energy_with_fermi_level_at_valence_band_top_eV": {"+1": 1.08, "0": null, "-1": 3.44}, "formation_energy_with_fermi_level_in_mid_gap_eV": null, "growth_for_these_energies": {"favours_the_defect": "most", "chemical_potentials_from_elements_at_0_K_eV": {"Cl": -1.98, "S": -0.18}, "in_equilibrium_with": ["the phases into which the crystal would decompose, in its place", "elemental Au", "solid AuS from our own calculations", "solid SrS from the Materials Project", "solid SrCl₂ from the Materials Project"]}}, "structure": {"origin_choice": 2, "cell": {"a": 6.139, "c": 12.59}, "sites": [["Sr", "4a", 0, 0.75, 0.125], ["Au", "8d", 0, 0, 0.5], ["S", "8e", 0, 0.25, 0.1123]], "relaxed_in": "r²SCAN+rVV10", "starting_structure": "a calculated one, made by putting other elements into a structure from the Materials Project or the Crystallography Open Database and relaxing it with the learned potential PET-OMat"}, "ground_state": {"method": "r²SCAN+rVV10", "program": "our DFT code", "energy_above_hull_meV_per_atom": 6, "magnetic_order": "none"}, "notes_on_the_results": {"notes": ["Aligned by the mean electrostatic potential, HSE06's valence-band top lies 0.41 eV below r²SCAN+rVV10's, and its conduction-band bottom 0.23 eV above r²SCAN+rVV10's, whose gap is 1.79 eV with the supercell's settings. These values leave out spin–orbit coupling, which narrows the ground state's gap by 0.19 eV. Unless it is said below, a deep level stays put while those edges move, so its depth changes by that edge's shift.", "The level (0/−1) isn't settled: at a charge of 0, the search for a trapped hole found only one that has at most a quarter of its orbital on any one atom, and whose depth this method can't give. Such a carrier can still be a small polaron that one atom shares with its neighbours. By r²SCAN or r²SCAN+rVV10, with the self-interaction taken out, most that we examined had over two thirds of their orbital on seven atoms. Whatever that state's energy, the charges +1 and −1 cross 1.18 eV above the valence-band top and 1.25 eV below the conduction-band bottom, so the acceptor level is at least that deep. The charge of +1 may not be stable at all, since the state at a charge of 0 may lie lower.", "At a charge of +1, it has 2 Au at 2.42 Å and 3 Sr at 3.11 to 3.26 Å, where S had 2 Au at 2.32 Å and 3 Sr at 2.99 to 3.07 Å. At a charge of −1, it has 3 Sr at 2.76 to 2.89 Å, where S had 2 Au at 2.32 Å and 3 Sr at 2.99 to 3.07 Å (of which 2 Au are now 3.41 to 3.46 Å away), and lies 0.6 Å off the site, and 2 Au atoms have moved 1.0 Å away from the defect's site.", "These energies put the crystal 6 meV per atom above its competing phases of other formulas, which is within the functional's error, so it is taken as level with them, which narrows the chemical potentials' range or fixes them.", "These further numbers aren't settled. A state at a charge of 0 isn't counted, since a carrier might trap itself more deeply. If it is counted, then by r²SCAN+rVV10's own states, at +1, 0 and −1, the metastable (0/−1) lies 1.16 eV above the valence-band top. At a charge of 0 the search for a trapped hole found one that is bound by 1.09 eV, but only 18% of it lies on its leading atom. The distortion that traps the hole costs 0.35 eV, so that its light would peak at 0.99 eV.", "There is only a bound on the energy at a charge of 0, so the levels on either side aren't settled, and nor is the energy in mid-gap.", "These numbers aren't settled, and are only for information. The charges that came out stable are +1 and −1. With the Fermi level at the valence-band top, the formation energy came out at 3.39 eV or less at a charge of 0. A bound isn't a run's energy, but that of the next charge with a weakly bound carrier added. Counted from the valence-band top, the runs put the level (+1/−1) at 1.18 eV. In mid-gap the formation energy came out at 2.23 eV.", "Only the nearest neighbours are listed, so longer bonds may be left out. HSE06 often makes so wide a gap too narrow, by a few tenths of an eV or, in the widest, by over 2 eV, so levels may lie further from one edge or both than is given, and one just inside the true gap may be missed. The edges' error also passes into the formation energies of charged states, and of those with a shallow or localised carrier."], "on_the_method": {"known_error": "Twenty donors' levels were 0.15 eV from measured ones on average, but the seven deeper than 0.1 eV were 0.4 off and the worst 1.4; formation energies were 0.5 eV off for Schottky and Frenkel pairs, nearly all in halides, and a like calculation of neutral oxygen vacancies was 0.8 eV off."}}, "run_times": {"this_property": ["Our DFT code, r²SCAN single point, 2 runs (10 atoms): 11 s (36 k-points) and 11 s (144 k-points) on 4 vCPUs (AMD EPYC).", "Our DFT code, r²SCAN single point with band energies, 2 runs (10 atoms, 36 k-points): 9 s (bands at 19 k-points) and 16 s (bands at 49 k-points) on 4 vCPUs (AMD EPYC).", "Our DFT code, HSE06 single point with band energies (10 atoms, 75 k-points, bands at 2 k-points): 58 s on 16 vCPUs (AMD EPYC).", "Our DFT code, r²SCAN single point with band energies (10 atoms, 75 k-points, bands at 4 k-points): 7 s on 4 vCPUs (AMD EPYC).", "Our DFT code, r²SCAN DFPT Γ-point phonons, permittivity and Born charges with their ground state (10 atoms, 75 k-points, further k-points of its own for the field's response): 44 s on 16 vCPUs (AMD EPYC).", "pydefect, finite-size charge corrections, 15 runs: 2 s each on 4 vCPUs (Intel Xeon), summing to 30 s.", "Its runs, timed or not, include those on the perfect crystal, and any on an element, but not those behind its hull of competing phases."]}}